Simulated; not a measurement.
{"formula": "MnVF5", "space_group": "C2/c", "property": "surface energy and band edges", "of": {"face": "(1 1 -2)", "termination": "2 F, with F at 0.62 Å beneath it as cut"}, "method": {"name": "r²SCAN+U (U = 1.7 eV on Mn and 1 eV on V) on a slab, with HSE06 for the band edges that are marked so", "program": "dft", "known_error": "Magnets with a gap are untested, and on ten faces of other crystals ionisation energies were on average 0.8 eV too low in r²SCAN and 0.4 eV off in HSE06, and up to 1.7 and 1.1 too low. No slab in those tests had a U."}, "notes": ["The slab was started in the crystal's magnetic order, and no other was tried at the face.", "The band edges are the crystal's own, and leave out the face's states in the gap.", "The moments are sizes, for each element's outermost atoms, however deep those lie. Each is within a sphere whose radius is about 0.4 of its atom's shortest bond, so a change in that bond at the face changes the value by that alone.", "The cut breaks 7.0 Mn–F (2.14 to 2.48 Å) and 3.5 V–F (2.00 Å) bonds per nm², for the two new faces together.", "In the slab's middle, the orbitals that have a U started from the crystal's own filling. Near its faces they went on from a thinner slab's, which had started from that too. The free atoms were slightly shaken. The outer ions' other fillings weren't searched, and one may lie lower.", "The slab is bare and stoichiometric. A learned potential (PET-OMat) chose its cut and starting positions, from which r²SCAN+U relaxed it, with its middle held. A reconstruction may have been missed.", "The remaining notes are on the crystal's structure and ground state.", "In our tests on five chlorides and bromides, the gap in r²SCAN with a U was up to 1.5 eV too narrow. We have tested no fluoride, whose gap may be several eV too narrow.", "r²SCAN+U can choose the wrong magnetic order, or give one to a crystal that really has none."], "caution": "Some of these results are doubtful; see the notes after them.", "structure": {"cell": {"a": 8.726, "b": 6.284, "c": 7.536, "beta": 115.94}, "sites": [["Mn", "4e", 0, 0.4613, 0.25], ["V", "4a", 0, 0, 0], ["F", "4e", 0, 0.1075, 0.25], ["F", "8f", 0.0199, 0.2995, 0.9612], ["F", "8f", 0.2404, 0.0318, 0.6297]], "relaxed_in": "r²SCAN+U (U = 1.7 eV on Mn and 1 eV on V)", "starting_structure": "a calculated one from the Alexandria database", "slab": {"atoms": 84, "thickness_A": 19.4, "surface_cell": {"a": 5.38, "b": 10.72, "gamma": 86.1}}}, "values": {"surface_energy_J_per_m2": 0.5, "ionisation_energy_eV": 6.32, "electron_affinity_eV": 4.66, "ionisation_energy_hse06_eV": 7.37, "electron_affinity_hse06_eV": 3.92, "gap_at_face_eV": 1.3, "filled_surface_states_above_valence_top_eV": 0.36, "tensile_surface_stress_averaged_over_directions_N_per_m": 1.0, "outer_atoms_move_out_from_slab_middle_A": {"F": {"least": -0.13, "greatest": 0.0}}, "moment_within_spheres_of_topmost_atoms_μB": {"Mn": 4.19, "V": 1.54}, "their_moment_within_spheres_in_the_crystal_μB": {"Mn": 4.2, "V": 1.55}}, "ground_state": {"method": "r²SCAN+U", "program": "dft", "energy_above_hull_meV_per_atom": 6, "magnetic_order": "ferromagnetic"}, "notes_on_the_results": {"notes": ["In HSE06 the crystal and the slab may have their open shells in different states, so its band edges are less sure."]}, "run_times": {"this_property": ["The learned potential PET-OMat, first guess at the structure, which DFT may not use (14 atoms): 19 s on 4 vCPUs (Intel Xeon).", "The learned potential PET-OMat, screening and relaxations of candidate slabs, 4 runs: from 98 s (at most 96 atoms, 1 face) to 7.4 min (at most 96 atoms, 15 faces) on 16 vCPUs, summing to 14 min.", "r²SCAN+U relaxation in a fixed cell, 8 runs (spin-polarised): from 19 s (14 atoms, 60 k-points, 5 steps) to 4.2 min (84 atoms, 6 k-points, cell with vacuum, 7 steps) on 16 vCPUs (AMD EPYC), summing to 18 min.", "r²SCAN+U single point, 2 runs (14 atoms, spin-polarised): 21 s (64 k-points) and 21 s (60 k-points) on 4 vCPUs (AMD EPYC).", "r²SCAN+U single point, 8 runs (spin-polarised): from 15 s (28 atoms, 48 k-points) to 2.0 min (84 atoms, 12 k-points, cell with vacuum) on 16 vCPUs (AMD EPYC), summing to 7.6 min.", "r²SCAN+U single point with band energies, 2 runs (84 atoms, spin-polarised, cell with vacuum): 4.2 min (12 k-points, bands at 20 k-points) and 4.2 min (8 k-points, bands at 22 k-points) on 16 vCPUs (AMD EPYC).", "r²SCAN+U single point with band energies (14 atoms, 45 k-points, bands at 1 k-point, spin-polarised): 13 s on 4 vCPUs (Intel Xeon).", "HSE06 single point with band energies (14 atoms, 45 k-points, bands at 4 k-points, spin-polarised): 63 s on 16 vCPUs (AMD EPYC).", "HSE06 single point, 2 runs (56 atoms, spin-polarised, cell with vacuum): 1.8 h (4 k-points) and 4.4 h (6 k-points) on 16 vCPUs (AMD EPYC).", "Together these used 111 vCPU-hours.", "These runs were for 3 cuts of its faces together."]}}